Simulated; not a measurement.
{"material": "amorphous Zr₆₃Ta₂₀La₁₇ oxide", "nominal_atomic_percent": {"La": 5.64, "O": 66.83, "Ta": 6.63, "Zr": 20.9}, "how_its_cells_were_made": "The learned potential PET-MAD-S 1.6 cooled 6 melts of about 98 atoms (starting temperature 3800 to 4200 K) at 83 to 92 K/ps, with its pressure corrected to DFT's, to 45% of their starting temperature, and then to 300 K in a few ps. VASP, in r²SCAN+rVV10 without spin, then relaxed each glass's atoms and volume at 0 K. Springs kept the hot anions from pairing. So fast a quench leaves more disorder than a real glass has, and the composition may really crystallise or unmix.", "cell": "Number 5 of 6. One cell's values scatter about the glass's.", "atoms_in_the_cell": {"La": 5, "O": 65, "Ta": 7, "Zr": 20}, "structure": {"method": "A learned potential's quench, last relaxed in r²SCAN+rVV10 by our DFT code.", "cubic_cell_side_angstrom": 10.767, "positions_angstrom": {"La": [[5.36, 5.47, 10.1], [0.65, 0.79, 8.39], [0.0, 5.16, 1.74], [4.01, 10.44, 6.55], [6.99, 0.99, 1.76]], "O": [[9.92, 7.67, 1.01], [0.8, 3.5, 8.42], [9.96, 2.41, 5.34], [1.78, 4.22, 5.8], [0.06, 10.27, 1.0], [3.01, 9.39, 1.53], [10.69, 2.81, 2.82], [7.37, 6.22, 0.6], [4.04, 2.99, 10.7], [2.9, 9.29, 4.23], [1.9, 9.38, 6.7], [2.49, 6.54, 5.05], [3.25, 4.6, 8.87], [5.21, 10.73, 0.15], [4.11, 7.99, 8.27], [7.34, 3.58, 6.18], [4.7, 1.62, 2.16], [9.34, 0.45, 2.91], [4.53, 0.97, 4.7], [5.84, 10.23, 8.19], [7.12, 0.86, 6.29], [6.72, 1.67, 9.06], [0.31, 9.16, 8.78], [1.71, 0.92, 2.89], [5.32, 6.83, 3.7], [6.14, 5.98, 7.8], [9.64, 5.24, 6.75], [7.81, 7.55, 2.89], [8.34, 4.39, 2.55], [6.84, 3.01, 0.35], [1.97, 1.59, 6.37], [7.59, 5.56, 4.85], [5.22, 3.88, 3.92], [10.65, 7.95, 5.68], [2.11, 3.92, 1.28], [7.91, 7.44, 6.71], [9.57, 4.15, 10.59], [2.65, 2.02, 8.98], [10.42, 5.17, 4.14], [0.26, 0.12, 4.99], [9.05, 1.69, 0.64], [4.42, 4.17, 6.21], [5.37, 9.59, 2.99], [7.5, 2.05, 4.06], [5.4, 4.82, 1.49], [8.15, 9.61, 4.34], [1.02, 5.31, 10.25], [0.88, 2.01, 0.02], [9.11, 1.44, 8.78], [2.33, 8.08, 10.2], [6.11, 7.95, 9.86], [1.69, 7.0, 2.03], [8.06, 9.21, 8.74], [9.24, 6.95, 9.09], [8.12, 4.32, 8.59], [4.63, 1.93, 7.34], [7.96, 9.59, 0.98], [3.31, 10.4, 9.1], [0.35, 8.82, 3.16], [5.54, 8.73, 5.97], [0.83, 6.56, 7.73], [9.27, 10.39, 6.9], [3.38, 5.42, 2.88], [2.77, 3.19, 3.84], [4.44, 7.28, 0.89]], "Ta": [[2.08, 3.61, 10.16], [7.64, 0.3, 8.03], [1.09, 9.25, 4.86], [3.43, 4.83, 4.67], [7.67, 5.37, 6.82], [10.71, 1.34, 1.55], [8.25, 2.87, 9.98]], "Zr": [[2.9, 3.24, 7.33], [1.08, 8.53, 0.93], [9.63, 8.36, 7.58], [6.43, 8.47, 4.21], [3.68, 0.11, 2.92], [8.12, 7.87, 10.61], [8.75, 3.85, 4.39], [6.2, 8.11, 7.79], [6.85, 5.72, 2.58], [4.3, 8.98, 10.4], [4.01, 3.52, 2.02], [4.59, 1.27, 9.47], [1.12, 2.14, 4.55], [5.72, 2.52, 5.44], [3.59, 7.48, 2.64], [10.29, 5.08, 8.87], [2.07, 8.04, 8.26], [8.84, 0.65, 5.01], [9.17, 9.12, 2.53], [0.59, 5.93, 5.68]]}}, "density": {"method": "The volume that VASP's r²SCAN+rVV10 gave after the learned potential's quench.", "known_error": "It was 4% from the measured density (root mean square) in 45 oxide glasses and dense films.", "g_per_cm3": 6.42}, "thermal_conductivity": {"method": "Calculated by the harmonic theory of Allen and Feldman, in r²SCAN+rVV10 without spin, by our plane-wave PAW DFT code. That relaxed the cell's atoms again at its volume, to 0.003 eV/Å, and found its force constants by perturbation theory, at 500 eV and Γ. They were interpolated to 4×4×4 wavevectors, with the long-ranged forces of the Born charges. A mode's diffusivity sums its couplings to the others by the heat flux, and we gave that sum's delta function a Gaussian's standard deviation of 1.1 meV, which is four spacings of the lower half of the modes. The modes have Bose–Einstein statistics, and the structure is frozen at every temperature. Anharmonicity, the long free paths of sound waves, any electrons' heat and a film's interfaces are left out.", "known_error": "It usually reads low, and it failed its check on films. For about 55 bulk oxide glasses at room temperature, it gave a median 0.8 of the measured value, and 0.65 to 1.1 for eight in ten. About a quarter of those were measured as diffusivities, which we multiplied by our own heat capacities. For 19 oxide and nitride films the median was 0.8 too, but that range was 0.5 to 1.6, and it predicted the changes between one laboratory's films no better than assuming none. In–Zn and In–Ga–Zn oxides read 0.45 to 0.75, and no oxide of Hf or Zr could be checked. Other temperatures are nearly unchecked, and the cold values can be much lower still, as Si₃N₄'s was at 100 K.", "at_300_k_w_per_m_k": 0.889, "along_x_y_and_z_at_300_k_w_per_m_k": [0.887, 0.85, 0.931], "by_temperature_w_per_m_k": {"100 K": 0.431, "150 K": 0.608, "200 K": 0.736, "250 K": 0.826, "300 K": 0.889, "400 K": 0.967, "500 K": 1.01, "600 K": 1.04}}, "dielectric_response": {"method": "Perturbation theory in r²SCAN+rVV10 by our DFT code, on a shifted 2×2×2 mesh, with the ions' part from the harmonic modes at Γ. One soft mode can dominate that part in a cell.", "known_error": "These weren't themselves checked against measurements. In 356 oxide cells both constants were a median 2% above those of a method in VASP, whose static constant erred by about 25% against measured oxides. That one was 1.6 to 1.8 times too high for five of nine films with much La or Zr, and only 0.4 to 0.6 of the four highest measured constants, those of Nb₂O₅, SrTa₂O₆, LaLuO₃ and a bismuth borate.", "electronic_dielectric_constant": 4.65, "static_dielectric_constant": 29.6, "mean_born_charges_e": {"La": 4.38, "O": -2.57, "Ta": 5.84, "Zr": 5.2}}, "run_times": ["r²SCAN+rVV10 relaxation, perturbation theory with a field and Allen–Feldman sums in our DFT code (97 atoms): 647 s on 16 vCPUs (AMD EPYC)."]}